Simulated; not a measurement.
{"material": "amorphous Ga₀.₆Hf₀.₄O₁.₇ on GaN", "family": "amorphous insulators on GaN and silicon carbide", "design": {"channel": "GaN", "host": "Ga", "guest": "Hf", "share": 0.4, "nitrogen": 0}, "what": "one cell of amorphous Ga₀.₆Hf₀.₄O₁.₇", "formula": "Ga24Hf16O68", "method": "Quenched from the melt with the learned potential PET-MAD, which also gave the vibrations, and relaxed with its cell in r²SCAN (our DFT code). The gap with vibrations is from one snapshot, so its difference from the gap at rest is noisy. A gap is at Γ. It passes over one filled level for every 20 anions, and up to as many empty ones that are spread over fewer than ten atoms. The optical permittivity is from r²SCAN in VASP.", "check_against_measurements": {"summary": "Barriers for holes were compared with 18 photoemission values from three groups, mostly of simple oxides on GaN. A change of insulator within one group's values was 0.63 eV off, against 1.03 eV for predicting no change, but among the metal oxides alone it was hardly better than predicting no change. Barriers for electrons failed the same check (1.6 eV off, no better than no change), and oxynitrides, the interface's own dipole and the other properties are unchecked.", "properties": {"barrier for holes": {"bar": "missed, with an error in a change of 0.63 eV, where 0.5 was allowed and predicting no change gives 1.03", "least_change_taken_as_resolved": "0.65 eV"}}, "failed": {"barrier for electrons": "an error in a change of 1.63 eV, against a bar of 0.50 and 1.60 for predicting no change"}}, "known_limit": "Against 12 measured cases on GaN and SiC, ten of this method's conduction edges were within about 0.8 eV, as often high as low. MgO's was about 3 eV too low, and that of an oxide of Al and Ti 1.5 eV too high. So a change in the barrier for electrons between insulators was no better than predicting none.", "caveats": ["By our own rule, a cell is partly crystallised if its cations' strongest Bragg peak is over half a perfect crystal's. Glassy ones have 0.15 to 0.4 of it, and some lie between.", "The hybrid's gaps of these glasses can miss those of real films by about 2 eV either way. Silica's is 9.9 eV against a measured 8.9 (Afanas'ev and Stesmans, 2000), and MgO's barriers on GaN are 2.3 eV for holes and 0.1 for electrons, against a measured 1.2 and 2.8 (Supardan and colleagues, 2019)."], "quench_ps": 13.8, "partly_crystallised": false, "density_g_cm3": 6.146, "optical_permittivity_zz": 3.419, "gap_ev": {"r2scan": 3.407, "hse06": 4.501, "dielectric_dependent_pbe0": 5.666, "dielectric_dependent_pbe0_with_vibrations": 5.578}, "cations": {"Ga": {"anions_around": 4.333, "median_bond_angstrom": 1.87}, "Hf": {"anions_around": 6.375, "median_bond_angstrom": 2.107}}, "largest_force_left_ev_angstrom": 0.211, "structure_from_learned_potential": {"lattice_angstrom": [[11.57, 0.0, 0.0], [0.0, 11.57, 0.0], [0.0, 0.0, 11.57]], "sites_fractional": [["O", 0.2795, 0.1493, 0.7742], ["Ga", 0.1604, 0.9495, 0.3234], ["O", 0.0312, 0.4872, 0.9147], ["O", 0.4262, 0.5405, 0.5397], ["Ga", 0.1269, 0.5818, 0.0054], ["Ga", 0.8941, 0.1477, 0.9222], ["O", 0.6575, 0.0195, 0.5329], ["O", 0.8136, 0.196, 0.2063], ["Ga", 0.542, 0.7789, 0.6973], ["O", 0.2934, 0.9193, 0.2401], ["O", 0.2112, 0.4452, 0.0531], ["Hf", 0.2551, 0.4932, 0.5057], ["Ga", 0.0202, 0.1567, 0.4606], ["O", 0.675, 0.5255, 0.4477], ["O", 0.8135, 0.1096, 0.7916], ["O", 0.4972, 0.9519, 0.3424], ["Ga", 0.5649, 0.5689, 0.8397], ["Ga", 0.531, 0.7951, 0.3702], ["O", 0.512, 0.4051, 0.3106], ["O", 0.5573, 0.4022, 0.8561], ["O", 0.6124, 0.8975, 0.7759], ["O", 0.0105, 0.5101, 0.1984], ["O", 0.7838, 0.3437, 0.8048], ["O", 0.3444, 0.7666, 0.0229], ["O", 0.4608, 0.1809, 0.4207], ["Ga", 0.1651, 0.1555, 0.1695], ["Hf", 0.2926, 0.2033, 0.4319], ["O", 0.4217, 0.9984, 0.0633], ["O", 0.5222, 0.7267, 0.8846], ["O", 0.5006, 0.782, 0.53], ["O", 0.2657, 0.3036, 0.5718], ["O", 0.1637, 0.0719, 0.4302], ["O", 0.2741, 0.5732, 0.2299], ["Ga", 0.5136, 0.0351, 0.4786], ["Hf", 0.7583, 0.3966, 0.979], ["Hf", 0.8966, 0.0373, 0.2241], ["O", 0.2614, 0.6635, 0.459], ["O", 0.5644, 0.1566, 0.7419], ["O", 0.5413, 0.15, 0.2009], ["O", 0.0132, 0.2214, 0.8441], ["Hf", 0.4537, 0.5361, 0.228], ["O", 0.0685, 0.3847, 0.6985], ["Ga", 0.577, 0.5258, 0.5714], ["Hf", 0.6789, 0.1158, 0.0991], ["O", 0.8797, 0.4401, 0.58], ["O", 0.6889, 0.246, 0.3994], ["O", 0.8974, 0.0631, 0.4055], ["O", 0.6069, 0.6271, 0.6937], ["Hf", 0.9873, 0.7051, 0.2346], ["Ga", 0.5556, 0.2587, 0.3176], ["O", 0.6418, 0.8133, 0.0746], ["Hf", 0.0877, 0.3265, 0.9703], ["Ga", 0.6718, 0.0443, 0.7952], ["Ga", 0.9534, 0.5025, 0.4544], ["O", 0.1907, 0.6383, 0.8713], ["O", 0.9033, 0.6366, 0.3737], ["Ga", 0.4144, 0.0826, 0.7146], ["Hf", 0.2772, 0.7525, 0.1856], ["O", 0.3009, 0.1495, 0.2492], ["Ga", 0.4174, 0.0325, 0.2218], ["O", 0.3777, 0.758, 0.7169], ["O", 0.6259, 0.3771, 0.6095], ["Hf", 0.3304, 0.1027, 0.9464], ["Hf", 0.7493, 0.5674, 0.2958], ["O", 0.7797, 0.4449, 0.15], ["O", 0.0161, 0.2679, 0.3486], ["O", 0.9051, 0.8612, 0.2305], ["Hf", 0.9201, 0.2948, 0.6931], ["Ga", 0.63, 0.3068, 0.7516], ["O", 0.4119, 0.9822, 0.843], ["O", 0.7234, 0.99, 0.221], ["Ga", 0.1781, 0.2569, 0.6999], ["O", 0.8667, 0.0572, 0.045], ["O", 0.1774, 0.1536, 0.0103], ["O", 0.1137, 0.7, 0.106], ["Ga", 0.145, 0.5024, 0.7824], ["Ga", 0.7596, 0.1178, 0.4715], ["Hf", 0.5214, 0.887, 0.955], ["Ga", 0.3436, 0.695, 0.8698], ["Ga", 0.7494, 0.3681, 0.4954], ["Ga", 0.7411, 0.8318, 0.2112], ["O", 0.6967, 0.5652, 0.94], ["O", 0.8204, 0.228, 0.5685], ["O", 0.4438, 0.4766, 0.0743], ["O", 0.088, 0.2962, 0.1519], ["Ga", 0.3611, 0.6989, 0.569], ["O", 0.91, 0.3088, 0.0184], ["O", 0.402, 0.5472, 0.8424], ["Hf", 0.1634, 0.4409, 0.2433], ["O", 0.1217, 0.7967, 0.3025], ["O", 0.0469, 0.1842, 0.6144], ["O", 0.3846, 0.0411, 0.5694], ["O", 0.1035, 0.4927, 0.4121], ["Ga", 0.6826, 0.6605, 0.0617], ["O", 0.2249, 0.362, 0.8479], ["O", 0.2737, 0.3591, 0.3558], ["O", 0.4323, 0.7166, 0.2708], ["O", 0.2119, 0.5536, 0.6529], ["Hf", 0.9111, 0.338, 0.2146], ["O", 0.6351, 0.0236, 0.9568], ["O", 0.6739, 0.2592, 0.0094], ["Hf", 0.3811, 0.4027, 0.9391], ["O", 0.073, 0.0363, 0.2152], ["O", 0.4182, 0.2375, 0.9675], ["O", 0.8178, 0.679, 0.1562], ["O", 0.6113, 0.5917, 0.1863], ["O", 0.8442, 0.4209, 0.3581], ["O", 0.6797, 0.7517, 0.3345]]}, "structure_after_r2scan": {"lattice_angstrom": [[11.531, 0.009, -0.078], [0.009, 11.571, 0.096], [-0.078, 0.096, 11.375]], "sites_fractional": [["O", 0.2757, 0.1457, 0.773], ["Ga", 0.1635, 0.9465, 0.3272], ["O", 0.0323, 0.4827, 0.894], ["O", 0.4284, 0.5181, 0.4565], ["Ga", 0.1137, 0.5854, 0.9909], ["Ga", 0.8968, 0.1156, 0.8917], ["O", 0.6674, 0.033, 0.5548], ["O", 0.8152, 0.1953, 0.2015], ["Ga", 0.5243, 0.7766, 0.6986], ["O", 0.2979, 0.9179, 0.2465], ["O", 0.201, 0.454, 0.0497], ["Hf", 0.2586, 0.4787, 0.5042], ["Ga", 0.0299, 0.1533, 0.4643], ["O", 0.6854, 0.5399, 0.4648], ["O", 0.8254, 0.0725, 0.7612], ["O", 0.5068, 0.9557, 0.3506], ["Ga", 0.5505, 0.566, 0.8448], ["Ga", 0.5187, 0.7935, 0.3797], ["O", 0.5808, 0.4178, 0.307], ["O", 0.5363, 0.4022, 0.8502], ["O", 0.6083, 0.8975, 0.7578], ["O", 0.0079, 0.5059, 0.2042], ["O", 0.7818, 0.3417, 0.8013], ["O", 0.3256, 0.7713, 0.0293], ["O", 0.4757, 0.1932, 0.4125], ["Ga", 0.1676, 0.1514, 0.1695], ["Hf", 0.3058, 0.1974, 0.4308], ["O", 0.4319, 0.9942, 0.0615], ["O", 0.5243, 0.7348, 0.8808], ["O", 0.4718, 0.7716, 0.5364], ["O", 0.2812, 0.2983, 0.5712], ["O", 0.1704, 0.0695, 0.4347], ["O", 0.2682, 0.5761, 0.2418], ["Ga", 0.5267, 0.0506, 0.4779], ["Hf", 0.7654, 0.4033, 0.9784], ["Hf", 0.8969, 0.0386, 0.225], ["O", 0.2282, 0.6541, 0.4892], ["O", 0.5652, 0.1599, 0.7337], ["O", 0.5467, 0.1522, 0.1933], ["O", 0.0025, 0.2272, 0.8438], ["Hf", 0.4491, 0.5276, 0.2613], ["O", 0.0953, 0.4026, 0.6761], ["Ga", 0.5578, 0.5222, 0.5556], ["Hf", 0.6833, 0.1207, 0.087], ["O", 0.8845, 0.4565, 0.5865], ["O", 0.699, 0.2405, 0.4038], ["O", 0.9042, 0.0577, 0.4139], ["O", 0.5621, 0.6151, 0.6883], ["Hf", 0.9772, 0.7039, 0.231], ["Ga", 0.5756, 0.2633, 0.3042], ["O", 0.6408, 0.819, 0.0732], ["Hf", 0.084, 0.3261, 0.9717], ["Ga", 0.6765, 0.0378, 0.7315], ["Ga", 0.9537, 0.5078, 0.4514], ["O", 0.1875, 0.6413, 0.8574], ["O", 0.8981, 0.6366, 0.3714], ["Ga", 0.4144, 0.0919, 0.7129], ["Hf", 0.2686, 0.7504, 0.1905], ["O", 0.3067, 0.1453, 0.2488], ["Ga", 0.4248, 0.03, 0.2209], ["O", 0.3589, 0.7706, 0.733], ["O", 0.6155, 0.3775, 0.6057], ["Hf", 0.3289, 0.0961, 0.9472], ["Hf", 0.7305, 0.5585, 0.2927], ["O", 0.7724, 0.4455, 0.1525], ["O", 0.0114, 0.2599, 0.348], ["O", 0.8979, 0.8614, 0.2283], ["Hf", 0.9309, 0.3202, 0.6907], ["Ga", 0.6233, 0.3113, 0.7544], ["O", 0.413, 0.9855, 0.8374], ["O", 0.7237, 0.9938, 0.2171], ["Ga", 0.1872, 0.2606, 0.6976], ["O", 0.8764, 0.0654, 0.0379], ["O", 0.1757, 0.151, 0.0077], ["O", 0.1005, 0.6964, 0.0992], ["Ga", 0.176, 0.5012, 0.7763], ["Ga", 0.7771, 0.1252, 0.4818], ["Hf", 0.5387, 0.9006, 0.9431], ["Ga", 0.3384, 0.7042, 0.8858], ["Ga", 0.7454, 0.3758, 0.4998], ["Ga", 0.7327, 0.8338, 0.2155], ["O", 0.6896, 0.5659, 0.9376], ["O", 0.8265, 0.2417, 0.5782], ["O", 0.4108, 0.4197, 0.134], ["O", 0.0956, 0.2935, 0.1547], ["Ga", 0.3248, 0.6957, 0.5995], ["O", 0.918, 0.3341, 0.0295], ["O", 0.4016, 0.5574, 0.9091], ["Hf", 0.1658, 0.4401, 0.2396], ["O", 0.1174, 0.7961, 0.3001], ["O", 0.0512, 0.1976, 0.6171], ["O", 0.3908, 0.0577, 0.5608], ["O", 0.1036, 0.4758, 0.4166], ["Ga", 0.6695, 0.6648, 0.0582], ["O", 0.2309, 0.3575, 0.8518], ["O", 0.2817, 0.3569, 0.3536], ["O", 0.4223, 0.7149, 0.2798], ["O", 0.298, 0.5319, 0.6705], ["Hf", 0.911, 0.3407, 0.2185], ["O", 0.65, 0.0291, 0.9433], ["O", 0.6737, 0.2703, 0.0054], ["Hf", 0.3765, 0.3953, 0.9683], ["O", 0.0742, 0.0335, 0.2175], ["O", 0.4184, 0.2284, 0.9667], ["O", 0.8044, 0.6761, 0.1581], ["O", 0.5877, 0.5945, 0.1768], ["O", 0.8404, 0.4202, 0.3641], ["O", 0.6669, 0.7504, 0.3371]]}, "run_times": ["r²SCAN and HSE06 on the channel's crystal in our DFT code (4 atoms): 11 s on 16 vCPUs (Intel Xeon).", "melt, quench and vibrations of the glass with PET-MAD, 6 runs (108 atoms): 5,828 to 6,264 s each on 4 vCPUs (AMD EPYC).", "r²SCAN relaxation of the glass in our DFT code, 6 runs (108 atoms): 236 to 1,474 s each on 16 vCPUs (AMD EPYC, Intel Xeon).", "levels of the glass in our DFT code, once with HSE06 and twice with dielectric-dependent PBE0, 6 runs (108 atoms): 441 to 980 s each on 16 vCPUs (AMD EPYC, Intel Xeon).", "melt and quench of the insulator on the channel with PET-MAD, 10 runs (293 atoms): 971 to 2,574 s each on 16 vCPUs (AMD EPYC, Intel Xeon).", "r²SCAN relaxation of the stack in our DFT code, 10 runs (383 atoms): 378 to 1,233 s each on 16 vCPUs (AMD EPYC, Intel Xeon)."]}